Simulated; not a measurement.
{"formula": "NpSbSe4", "space_group": "C2/m", "property": "Mössbauer parameters", "of": {"nucleus": "237Np"}, "method": {"name": "r²SCAN+rVV10", "program": "dft", "known_error": "In our tests its isomer shifts missed 6 measured ones by 6 mm/s on average, of a range of 92."}, "notes": ["The parameters are for atoms at rest. They are calculated with harder PAW data than usual. Velocities are for the γ ray of 59.54 keV. The coupling is eQVzz, for the ground level's tabulated quadrupole moment Q of +3886 mb (Stone, IAEA, INDC(NDS)-0833, 2021).", "The isomer shift is against NpAl₂, from the density at the nucleus by a straight line that is fitted to the measured shifts of 6 sites. So few sites, of which only one is in a metal, make the known error itself unsure. The one of Np(VI) was missed by 16 mm/s when it was left out of the fit. We haven't compared this nucleus's calculated couplings with measured ones.", "Spin–orbit coupling is left out, which can move the gradients at and beside Np and Sb. In our tests it moved some heavy elements' by next to nothing, and Bi's in Bi₂Se₃ by over half.", "The gradients are those of the magnetic state, whose order, uneven filling of the orbitals or slight distortion can give a site a gradient or an asymmetry that the structure's symmetry forbids.", "The remaining notes are on the crystal's structure and ground state.", "A partly filled 5f shell has several states in r²SCAN, and a calculation can end in one that is up to 0.1 eV per atom above the lowest, with another gap and another ranking of the magnetic orders.", "The ground state's moments on neptunium are the spins alone, without the orbital moments that spin–orbit coupling brings. The real moments on neptunium, and their order, may be quite different, or they may vanish.", "r²SCAN puts the filled 5f levels of neptunium too high and the empty ones too low, which can close a gap.", "r²SCAN+rVV10 can give a metal moments that are too large, or that the real one lacks, and can choose the wrong order."], "values": {"sites": {"Np": {"isomer_shift_mm_per_s": -4, "quadrupole_coupling_mm_per_s": null}}}, "structure": {"cell": {"a": 14.269, "b": 4.013, "c": 6.987, "beta": 120.11}, "sites": [["Np", "2a", 0, 0, 0], ["Sb", "2d", 0, 0.5, 0.5], ["Se", "4i", 0.129, 0, 0.7977], ["Se", "4i", 0.3738, 0, 0.6988]], "relaxed_in": "r²SCAN+rVV10", "starting_structure": "a guess, made by putting other elements into a known structure and scaling its cell"}, "ground_state": {"method": "r²SCAN+rVV10", "program": "dft", "energy_above_hull_meV_per_atom": 135, "magnetic_order": "antiferromagnetic"}, "notes_on_the_results": {"notes": ["At Np the calculation gives a quadrupole coupling eQVzz of −20.62 mm/s, from Vzz = −10.5 along b and η = 0.96, with Vzz in 10²¹ V/m².", "No quadrupole coupling is given as a value, since the f shell may be partly filled, and this calculation can't be relied on for which of its orbitals are filled.", "No hyperfine field is given, since at Np it usually comes mostly from the 5f electrons' orbital moment, which needs spin–orbit coupling."]}, "run_times": {"this_property": ["r²SCAN+rVV10 single point with electric field gradients, 2 runs (12 atoms, spin-polarised, 800 eV cutoff): 15 min (288 k-points) and 19 min (640 k-points) on 32 vCPUs (Intel Xeon)."]}}